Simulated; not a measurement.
{"formula": "C12H22Co5O14", "space_group": "P-1", "property": "band gap", "method": {"name": "HSE06, without phonons or spin–orbit coupling", "program": "dft", "known_error": "In our tests on 44 magnetic insulators of 3d metals, HSE06 missed the measured gap, mostly an edge of absorption, by 0.7 eV on average, and was usually too wide."}, "notes": ["Excitations within a partly filled d shell can absorb light far below this gap.", "Coordinates of k are in the reciprocal axes of the conventional cell.", "The remaining notes are on the crystal's structure and ground state.", "r²SCAN+rVV10 can choose the wrong magnetic order, or give one to a crystal that really has none."], "caution": "The crystal's structure or ground state is in some doubt; see the notes after the results.", "values": {"band_gap_eV": 4.66, "gap_type": "direct", "valence_top_at": "zone-boundary point k = (0, 0.5, 0)", "conduction_bottom_at": "zone-boundary point k = (0, 0.5, 0)", "least_direct_gap_eV": 4.66}, "structure": {"cell": {"a": 6.285, "b": 6.94, "c": 11.312, "alpha": 80.33, "beta": 84.35, "gamma": 74}, "sites": [["Co", "1a", 0, 0, 0], ["Co", "2i", 0.2996, 0.5885, 0.087], ["Co", "2i", 0.3399, 0.2103, 0.9487], ["H", "2i", 0.0601, 0.5142, 0.718], ["H", "2i", 0.0584, 0.7291, 0.4483], ["H", "2i", 0.0462, 0.2259, 0.8146], ["H", "2i", 0.0926, 0.9392, 0.6052], ["H", "2i", 0.1565, 0.3103, 0.3551], ["H", "2i", 0.2845, 0.5388, 0.5056], ["H", "2i", 0.31, 0.7419, 0.6642], ["H", "2i", 0.2977, 0.5877, 0.8504], ["H", "2i", 0.2981, 0.9753, 0.409], ["H", "2i", 0.3729, 0.8638, 0.9017], ["H", "2i", 0.4746, 0.2187, 0.5417], ["C", "2i", 0.0102, 0.3223, 0.3062], ["C", "2i", 0.088, 0.2362, 0.1904], ["C", "2i", 0.1568, 0.7741, 0.617], ["C", "2i", 0.2111, 0.7028, 0.4948], ["C", "2i", 0.367, 0.8106, 0.4169], ["C", "2i", 0.4159, 0.7609, 0.2899], ["O", "2i", 0.0043, 0.8869, 0.8376], ["O", "2i", 0.027, 0.2587, 0.8956], ["O", "2i", 0.2425, 0.2954, 0.1248], ["O", "2i", 0.3108, 0.6501, 0.2567], ["O", "2i", 0.344, 0.8913, 0.9839], ["O", "2i", 0.3594, 0.5006, 0.9212], ["O", "2i", 0.4417, 0.164, 0.774]], "relaxed_in": "r²SCAN+rVV10", "starting_structure": "a measured one from the Crystallography Open Database"}, "ground_state": {"method": "r²SCAN+rVV10", "program": "dft", "energy_above_hull_meV_per_atom": 88, "band_gap_eV": 1.59, "magnetic_order": "ferrimagnetic", "kind_of_order_is_decided_in_this_method": false}, "notes_on_the_results": {"notes": ["Both edges belong to the minority spin.", "The remaining notes are on the crystal's structure and ground state.", "The magnetic order is undecided, since the lowest states are too close to rank with confidence."]}, "run_times": {"this_property": ["HSE06 single point with band energies (53 atoms, 18 k-points, bands at 7 k-points, spin-polarised): 3.3 min on 16 vCPUs (AMD EPYC)."]}}